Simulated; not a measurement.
{"formula": "SmPd2Al3", "space_group": "P6/mmm", "property": "relaxed structure and ground state", "method": {"name": "PBE0", "program": "our DFT code", "in_general": "The crystal is relaxed with density functional theory in our DFT code, a plane-wave PAW code, using PBE0, a hybrid functional with a quarter of exact exchange, with spin. DFT starts from a learned potential's guess (PET-MAD or PET-OMat) where that lies near the starting structure, and from the starting structure too where the guess goes far. A few collinear magnetic orders are tried wherever a moment survives, and the relaxation keeps the starting symmetry unless such an order lowers it. All this is at 0 K, for perfectly ordered crystals, without zero-point energy, spin–orbit coupling, a Hubbard U or long-range dispersion forces. Here r²SCAN relaxes each crystal first and searches its magnetic orders. PBE0 then relaxes it again on a coarser k-mesh, and its energy is corrected to the usual mesh by the change that r²SCAN shows between the two. In HSE06, where we tested it, that leaves an error of about 2 meV per atom in an insulator, and up to 20 in a metal. Where both functionals give a crystal no moments and a gap of over 0.15 eV, and r²SCAN shows that the coarser mesh displaces its structure, that is corrected in the same way.", "caveats": ["Holding 4f in the core can leave false steps in formation energy against La and Lu, which keep it in the valence. We haven't measured them in PBE0. A frozen 4f shell overstates the lanthanides' contraction. In our r²SCAN tests against measured cells, insulators' volumes were typically 2% too large with Pr or Nd and 1 to 2% too small with Dy to Tm, against 0.5% too large with Y, La or Lu.", "Our PAW files hold the 4f electrons of Sm in the core, as those of a trivalent ion, so its 4f moments and levels are left out unless a method treats that shell by name."]}, "notes": ["Sm is calculated as trivalent, with its 4f electrons held in the core, so their moment and levels are left out. Its PAW file is pslibrary's, regenerated by Quantum ESPRESSO 7.5's atomic code with an added f projector that was set by agreement with VASP.", "Holding 4f in the core can leave false steps in formation energy against La and Lu, which keep it in the valence. We haven't measured them in PBE0. A frozen 4f shell overstates the lanthanides' contraction. In our r²SCAN tests against measured cells, insulators' volumes were typically 2% too large with Pr or Nd and 1 to 2% too small with Dy to Tm, against 0.5% too large with Y, La or Lu.", "PBE0 began from r²SCAN's result, and ran on a coarser k-mesh. Its energy is corrected to the usual mesh by the change that r²SCAN shows between the two, which in a metal leaves it uncertain by 5 to 20 meV per atom."], "structure": {"cell": {"a": 5.427, "c": 4.19}, "sites": [["Sm", "1a", 0, 0, 0], ["Pd", "2c", "1/3", "2/3", 0], ["Al", "3g", 0.5, 0, 0.5]], "relaxed_in": "PBE0", "starting_structure": "a measured one from the Crystallography Open Database", "before_relaxation": {"space_group": "P6/mmm", "cell": {"a": 5.413, "c": 4.2}, "sites": [["Sm", "1a", 0, 0, 0], ["Pd", "2c", "1/3", "2/3", 0], ["Al", "3g", 0.5, 0, 0.5]]}}, "values": {"volume_Å3_per_atom": 17.81, "density_g_per_cm3": 6.9, "band_gap_eV": 0.0, "magnetic_order_without_4f_moments": "none"}, "measured": ["Measured at an unlisted temperature: a = 5.413 Å and c = 4.200 Å (Physik (Berlin) 186, 661, 1993; COD 1522065). The relaxed volume is 0.3% larger."], "notes_on_the_results": {"notes": ["Relaxed SmPd₂Al₃: space group P6/mmm, 6 atoms in the primitive cell, 17.81 Å³ per atom, 6.90 g/cm³", "Neighbours: Sm has 6 Pd at 3.13 Å and 12 Al at 3.43 Å. Pd has 6 Al at 2.62 Å, 3 Sm at 3.13 Å and 3 Pd at 3.13 Å. Al has 4 Pd at 2.62 Å, 4 Al at 2.71 Å and 4 Sm at 3.43 Å [icosahedron].", "Formation energy: −1.009 eV per atom, from rhombohedral Sm (space group R-3m), fcc Pd (space group Fm-3m, ferromagnetic in the lowest state that our search found in PBE0, unlike the real metal) and fcc Al (space group Fm-3m).", "Magnetism: no moments. Sm's 4f moment is left out, since its 4f electrons are held in the core. No lower state with moments came from a search in r²SCAN, or from a start with high spins in PBE0.", "r²SCAN had relaxed the crystal to 17.79 Å³ per atom.", "Band gap (PBE0): none, so it is a metal."]}, "run_times": {"this_calculation": ["The learned potential PET-OMat, first guess at the structure, which DFT may not use (6 atoms): 8 s on 4 vCPUs (AMD EPYC).", "Our DFT code, r²SCAN single point, 7 runs (6 atoms): from 5 s (150 k-points) to 9 s (972 k-points) on 4 vCPUs (AMD EPYC), summing to 52 s.", "Our DFT code, r²SCAN relaxation (6 atoms, 441 k-points, 6 steps): 14 s on 4 vCPUs (Intel Xeon).", "Our DFT code, r²SCAN relaxation (6 atoms, 972 k-points, 4 steps): 6 s on 16 vCPUs (AMD EPYC).", "Our DFT code, PBE0 single point, 3 runs (6 atoms, 150 k-points): from 32 s to 65 s (spin-polarised) on 16 vCPUs (AMD EPYC), summing to 2.6 min.", "Our DFT code, PBE0 relaxation (6 atoms, 150 k-points, 4 steps): 1.9 min on 16 vCPUs (AMD EPYC).", "Together these used 78 vCPU-minutes."]}}